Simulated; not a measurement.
{"formula": "Sc2O2(SeO3)", "space_group": "P2_1/c", "property": "Raman spectrum", "method": {"name": "harmonic modes at Γ, from force constants, Born charges and Raman tensors by perturbation theory in r²SCAN, with Placzek's formula for a powder's areas at 532 nm and 300 K, off resonance", "program": "The DFT code, with our own scripts for the modes, their symmetries and their areas", "known_error": "In our tests on 40 insulators, half of 110 measured Raman lines were met within 1.4%, and nine in ten within 7%; the line of largest area was the one that is measured strongest in 8 of 10 crystals (whose spectra we took from memory), and no efficiency was set against a measured one."}, "notes": ["Strongest means of largest area. Widths aren't calculated, and a narrow line may stand taller.", "Only a few kinds of bond are examined in naming a mode's motion, so it may also stretch others.", "The remaining notes are on the crystal's structure and ground state.", "The gap in r²SCAN is typically 20 to 30% too narrow, by our tests."], "values": {"lines_allowed_by_symmetry": 48, "strongest_line_cm-1": 869, "strongest_line_percent_of_area": 22, "strongest_line_efficiency_1e-9_per_cm_per_sr": 180, "total_efficiency_1e-9_per_cm_per_sr": 830, "lines": [{"frequency_cm-1": 85, "symmetry": "Ag", "area_percent_of_strongest": 7, "kinetic_energy_and_motion": "Se 60%, O 33%; shifts SeO₃ groups"}, {"frequency_cm-1": 92, "symmetry": "Bg", "area_percent_of_strongest": 5, "kinetic_energy_and_motion": "Se 53%, O 31%, Sc 16%; shifts SeO₃ groups"}, {"frequency_cm-1": 116, "symmetry": "Bg", "area_percent_of_strongest": 1, "kinetic_energy_and_motion": "Se 42%, O 39%, Sc 19%; shifts SeO₃ groups"}, {"frequency_cm-1": 118, "symmetry": "Ag", "area_percent_of_strongest": 13, "kinetic_energy_and_motion": "O 49%, Se 39%"}, {"frequency_cm-1": 136, "symmetry": "Bg", "area_percent_of_strongest": 2, "kinetic_energy_and_motion": "Se 63%, O 35%; shifts SeO₃ groups"}, {"frequency_cm-1": 141, "symmetry": "Ag", "area_percent_of_strongest": 9, "kinetic_energy_and_motion": "Se 39%, O 31%, Sc 30%"}, {"frequency_cm-1": 154, "symmetry": "Ag", "area_percent_of_strongest": 6, "kinetic_energy_and_motion": "O 66%, Sc 22%"}, {"frequency_cm-1": 165, "symmetry": "Bg", "area_percent_of_strongest": 4, "kinetic_energy_and_motion": "O 56%, Sc 30%"}, {"frequency_cm-1": 181, "symmetry": "Bg", "area_percent_of_strongest": "<1", "kinetic_energy_and_motion": "O 51%, Sc 39%"}, {"frequency_cm-1": 185, "symmetry": "Ag", "area_percent_of_strongest": 4, "kinetic_energy_and_motion": "Se 37%, Sc 34%, O 29%"}, {"frequency_cm-1": 194, "symmetry": "Ag", "area_percent_of_strongest": 11, "kinetic_energy_and_motion": "O 52%, Sc 42%"}, {"frequency_cm-1": 212, "symmetry": "Bg", "area_percent_of_strongest": 1, "kinetic_energy_and_motion": "Sc 46%, O 46%"}, {"frequency_cm-1": 224, "symmetry": "Ag", "area_percent_of_strongest": 3, "kinetic_energy_and_motion": "Sc 66%, O 33%"}, {"frequency_cm-1": 235, "symmetry": "Bg", "area_percent_of_strongest": "<1", "kinetic_energy_and_motion": "Sc 63%, O 35%"}, {"frequency_cm-1": 243, "symmetry": "Bg", "area_percent_of_strongest": 3, "kinetic_energy_and_motion": "O 59%, Sc 30%"}, {"frequency_cm-1": 245, "symmetry": "Ag", "area_percent_of_strongest": 5, "kinetic_energy_and_motion": "O 59%, Sc 31%"}, {"frequency_cm-1": 253, "symmetry": "Ag", "area_percent_of_strongest": 9, "kinetic_energy_and_motion": "Sc 45%, O 43%"}, {"frequency_cm-1": 265, "symmetry": "Bg", "area_percent_of_strongest": 8, "kinetic_energy_and_motion": "Sc 63%, O 29%"}, {"frequency_cm-1": 277, "symmetry": "Bg", "area_percent_of_strongest": 5, "kinetic_energy_and_motion": "O 66%, Sc 32%"}, {"frequency_cm-1": 277, "symmetry": "Ag", "area_percent_of_strongest": 5, "kinetic_energy_and_motion": "Sc 76%, O 19%"}, {"frequency_cm-1": 308, "symmetry": "Ag", "area_percent_of_strongest": 12, "kinetic_energy_and_motion": "O 68%, Sc 31%"}, {"frequency_cm-1": 329, "symmetry": "Bg", "area_percent_of_strongest": "<1", "kinetic_energy_and_motion": "Sc 75%, O 16%"}, {"frequency_cm-1": 330, "symmetry": "Ag", "area_percent_of_strongest": 18, "kinetic_energy_and_motion": "Sc 60%, O 35%"}, {"frequency_cm-1": 359, "symmetry": "Bg", "area_percent_of_strongest": 3, "kinetic_energy_and_motion": "O 87%"}, {"frequency_cm-1": 370, "symmetry": "Ag", "area_percent_of_strongest": 5, "kinetic_energy_and_motion": "O 92%; stretches Sc–O"}, {"frequency_cm-1": 375, "symmetry": "Bg", "area_percent_of_strongest": 26, "kinetic_energy_and_motion": "O 86%"}, {"frequency_cm-1": 387, "symmetry": "Bg", "area_percent_of_strongest": 4, "kinetic_energy_and_motion": "O 52%, Sc 46%; stretches Sc–O"}, {"frequency_cm-1": 390, "symmetry": "Ag", "area_percent_of_strongest": 10, "kinetic_energy_and_motion": "O 65%, Sc 24%; bends SeO₃ groups"}, {"frequency_cm-1": 402, "symmetry": "Bg", "area_percent_of_strongest": 9, "kinetic_energy_and_motion": "O 60%, Sc 39%; stretches Sc–O"}, {"frequency_cm-1": 413, "symmetry": "Ag", "area_percent_of_strongest": 14, "kinetic_energy_and_motion": "O 85%; stretches Sc–O"}, {"frequency_cm-1": 417, "symmetry": "Ag", "area_percent_of_strongest": 9, "kinetic_energy_and_motion": "O 75%, Sc 22%; stretches Sc–O"}, {"frequency_cm-1": 426, "symmetry": "Bg", "area_percent_of_strongest": 1, "kinetic_energy_and_motion": "O 72%, Sc 25%; stretches Sc–O"}, {"frequency_cm-1": 434, "symmetry": "Ag", "area_percent_of_strongest": 3, "kinetic_energy_and_motion": "Sc 51%, O 48%; stretches Sc–O"}, {"frequency_cm-1": 443, "symmetry": "Bg", "area_percent_of_strongest": 2, "kinetic_energy_and_motion": "O 68%, Sc 27%; stretches Sc–O"}, {"frequency_cm-1": 449, "symmetry": "Bg", "area_percent_of_strongest": 4, "kinetic_energy_and_motion": "O 83%; stretches Sc–O"}, {"frequency_cm-1": 462, "symmetry": "Ag", "area_percent_of_strongest": 17, "kinetic_energy_and_motion": "O 85%; bends SeO₃ groups"}, {"frequency_cm-1": 495, "symmetry": "Ag", "area_percent_of_strongest": 12, "kinetic_energy_and_motion": "O 84%; stretches Sc–O"}, {"frequency_cm-1": 510, "symmetry": "Bg", "area_percent_of_strongest": 1, "kinetic_energy_and_motion": "O 87%; stretches Sc–O"}, {"frequency_cm-1": 523, "symmetry": "Ag", "area_percent_of_strongest": 1, "kinetic_energy_and_motion": "O 94%; stretches Sc–O"}, {"frequency_cm-1": 612, "symmetry": "Bg", "area_percent_of_strongest": 24, "kinetic_energy_and_motion": "O 88%; stretches Sc–O"}, {"frequency_cm-1": 631, "symmetry": "Bg", "area_percent_of_strongest": "<1", "kinetic_energy_and_motion": "O 94%; stretches Sc–O"}, {"frequency_cm-1": 641, "symmetry": "Ag", "area_percent_of_strongest": 12, "kinetic_energy_and_motion": "O 95%; stretches Sc–O"}, {"frequency_cm-1": 674, "symmetry": "Ag", "area_percent_of_strongest": 19, "kinetic_energy_and_motion": "O 83%, Se 16%; stretches Se–O antisymmetrically"}, {"frequency_cm-1": 713, "symmetry": "Bg", "area_percent_of_strongest": 10, "kinetic_energy_and_motion": "O 86%; stretches Se–O antisymmetrically"}, {"frequency_cm-1": 752, "symmetry": "Ag", "area_percent_of_strongest": 25, "kinetic_energy_and_motion": "O 85%; stretches Se–O antisymmetrically"}, {"frequency_cm-1": 806, "symmetry": "Bg", "area_percent_of_strongest": 2, "kinetic_energy_and_motion": "O 85%; stretches Se–O"}, {"frequency_cm-1": 869, "symmetry": "Ag", "area_percent_of_strongest": 100, "kinetic_energy_and_motion": "O 91%; stretches Se–O"}, {"frequency_cm-1": 884, "symmetry": "Bg", "area_percent_of_strongest": 16, "kinetic_energy_and_motion": "O 89%; stretches Se–O"}], "optical_modes_by_where_symmetry_allows_them": {"Raman": "24Ag + 24Bg", "infrared": "23Au + 22Bu"}, "mean_electronic_permittivity": 3.75}, "structure": {"cell": {"a": 7.9, "b": 5.277, "c": 11.22, "beta": 113.14}, "sites": [["Sc", "4e", 0.0191, 0.0453, 0.1503], ["Sc", "4e", 0.1984, 0.0199, 0.4989], ["Se", "4e", 0.4047, 0.109, 0.8346], ["O", "4e", 0.0365, 0.7498, 0.5323], ["O", "4e", 0.1118, 0.6386, 0.8209], ["O", "4e", 0.2584, 0.1394, 0.9145], ["O", "4e", 0.2672, 0.2341, 0.6867], ["O", "4e", 0.4531, 0.6473, 0.1008]], "relaxed_in": "r²SCAN", "starting_structure": "a calculated one from the Materials Cloud three-dimensional crystals database, as copied in the data set Massive Atomic Diversity"}, "ground_state": {"method": "r²SCAN", "program": "dft", "energy_above_hull_meV_per_atom": 0, "magnetic_order": "none"}, "notes_on_the_results": {"notes": ["In the vibration at 869 cm⁻¹, with the largest move of an atom taken as 0.1 Å, the first-order changes of length include +0.05 to +0.11 Å for Se–O (1.67 to 1.73 Å long, and changing most at 1.67) and −0.10 to +0.01 Å for Sc–O (2.01 to 2.26 Å long, and changing most at 2.08).", "For the three strongest lines, the sites with at least 15% of the kinetic energy are: O5 (63%) in the Ag line at 869 cm⁻¹; O1 (35%) and O4 (28%) in the Bg line at 375 cm⁻¹; O4 (32%), O3 (26%) and O5 (22%) in the Ag line at 752 cm⁻¹. An element's sites are numbered in the structure's order.", "A separate calculation of its harmonic spectrum, by frozen waves, found no imaginary mode at its own wavevectors."]}, "run_times": {"this_property": ["r²SCAN DFPT Γ-point phonons, permittivity and Born charges with their ground state (32 atoms, 24 k-points, further k-points of its own for the field's response): 84 s on 16 vCPUs (AMD EPYC).", "r²SCAN DFPT Raman tensors and χ⁽²⁾ with their ground state (32 atoms, 12 k-points, 24-point k-mesh for the density and further k-points of its own for the field's response): 99 s on 16 vCPUs (AMD EPYC).", "Together these used 49 vCPU-minutes."]}}